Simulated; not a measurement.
{"formula": "CaMg3SiN4", "space_group": "I4_1/a", "property": "point defect", "of": {"defect": "N vacancy", "site": ["N", "16f", 0.0992, 0.42, 0.4537]}, "method": {"name": "HSE06 supercell at one k-point, with the atoms held where r²SCAN left them after a search in PBEsol, and corrected for its size", "program": "VASP 6.6.1, with our DFT code for the band gap and the permittivities, and pydefect 0.10.1 for the correction", "known_error": "Seven anion vacancies' levels were 0.5 eV from measured ones on average."}, "notes": ["The remaining notes are on the crystal's structure and ground state.", "The gap in r²SCAN is typically 20 to 30% too narrow, by our tests."], "caution": "Some of these results are doubtful; see the notes after them.", "structure": {"origin_choice": 2, "cell": {"a": 11.376, "c": 13.413}, "sites": [["Ca", "16f", 0.2255, 0.0148, 0.4037], ["Mg", "16f", 0.0067, 0.3841, 0.3221], ["Mg", "16f", 0.0155, 0.0886, 0.0605], ["Mg", "16f", 0.0294, 0.094, 0.5612], ["Si", "16f", 0.0399, 0.0693, 0.8032], ["N", "16f", 0.0398, 0.3992, 0.9137], ["N", "16f", 0.0539, 0.4289, 0.699], ["N", "16f", 0.0877, 0.4226, 0.1843], ["N", "16f", 0.0992, 0.42, 0.4537]], "relaxed_in": "r²SCAN", "starting_structure": "a measured one from the Crystallography Open Database"}, "values": {"host_band_gap_eV": 3.7, "stable_charges": [3, 2, 1, 0, -1], "further_charges_may_be_stable": true, "transition_levels": [{"charges": "+3/+2", "above_valence_band_eV": 0.55, "below_conduction_band_eV": 3.16}, {"charges": "+2/+1", "above_valence_band_eV": 0.93, "below_conduction_band_eV": 2.77}, {"charges": "+1/0", "above_valence_band_eV": 3.45, "below_conduction_band_eV": 0.25}, {"charges": "0/-1", "above_valence_band_eV": 3.63, "below_conduction_band_eV": 0.07}]}, "ground_state": {"method": "r²SCAN", "program": "our DFT code", "energy_above_hull_meV_per_atom": 0, "magnetic_order": "none"}, "notes_on_the_results": {"notes": ["Charges from +3 to −1 were calculated, in a supercell of 72 atoms whose images lie 10.5 Å apart. There, at one mean-value k-point, away from Γ, VASP relaxed 13 defect structures with PBEsol, and then, with r²SCAN, the best at each charge that the defect held. A relaxation stops, often at its first step in the second functional, once it is predicted to gain under 4 meV more in the first or 8 meV in the second, and that gain is counted. One that runs out of steps may have up to 50 meV left. The size correction (after Kumagai and Oba) uses a static permittivity of 12.6 to 15.0 by axis. Of three sites it is on the one that is lowest at a charge of +3, by 0.10 and 0.17 eV in PBEsol. Its other charges were started only there, and on another site its levels may differ. Of the four sites that N has, only three were calculated.", "VASP then ran HSE06 on five of the defect's structures and on the perfect cell, with the atoms held. Those are the states that were stable in r²SCAN or might become so, and the hybrid hasn't tested any other charge. The valence-band top is the perfect cell's highest level, moved by r²SCAN's step from its k-point to the true top, and the gap of 3.7 eV is HSE06's by our DFT code.", "As the Fermi level rises through the gap, the defect's charge seems to go from +3 to +2, then +1, then 0, then −1. (+3/+2) lies 0.55 eV above the valence-band top and 3.16 eV below the conduction-band bottom. (+2/+1) lies 0.93 eV above the valence-band top and 2.77 eV below the conduction-band bottom. (+1/0) lies 3.45 eV above the valence-band top and 0.25 eV below the conduction-band bottom. (0/−1) lies 3.63 eV above the valence-band top and 0.07 eV below the conduction-band bottom.", "Counting from the valence-band top, the study from r²SCAN's energies, in the same gap, has (+3/+2) at 0.55 eV; (+2/+1) at 1.05 eV; (+1/0) at 3.44 eV.", "At a charge of +3, its nearest Si (at first 1.75 Å away) moves about 0.3 Å outwards, and its 2 nearest Mg (at first 2.06 to 2.10 Å away) move about 0.25 Å outwards. At a charge of +2, with one unpaired electron and 56% of the atoms' spin on three N and one Si, its nearest Si (at first 1.75 Å away) moves about 0.15 Å outwards, and its 2 nearest Mg (at first 2.06 to 2.10 Å away) move about 0.1 Å outwards. At a charge of +1, its nearest Si (at first 1.75 Å away) moves by under 0.05 Å on average, and its 2 nearest Mg (at first 2.06 to 2.10 Å away) move by under 0.05 Å on average. At a charge of 0, with one unpaired electron and 67% of the atoms' spin on two N, one Si, two Ca and one Mg, its nearest Si (at first 1.75 Å away) moves about 0.05 Å outwards, and its 2 nearest Mg (at first 2.06 to 2.10 Å away) move about 0.05 Å inwards. At a charge of −1, its nearest Si (at first 1.75 Å away) moves about 0.15 Å outwards, and its 2 nearest Mg (at first 2.06 to 2.10 Å away) move about 0.1 Å inwards.", "The study in r²SCAN has these doubts, which the hybrid hasn't tested. A separate search, for the crystal's doping limits, found this defect lower, with a formation energy at the valence-band top of 5.59 eV at a charge of −1 and 9.57 eV at −2, though perhaps on another site. So a stable charge or a level may be missing or wrong here.", "The charge 0 is stable by only 0.09 eV, which is within this method's error, so it may not be stable at all. The level (0/−1) lies so near the conduction-band bottom that the charge −1 may not be stable. HSE06 often makes so wide a gap too narrow, by a few tenths of an eV or, in the widest, by over 2 eV, so levels may lie further from one edge or both than is given, and one just inside the true gap may be missed."]}, "run_times": {"this_property": ["Our DFT code, r²SCAN single point (72 atoms, 16 k-points): 9 s on 16 vCPUs (AMD EPYC).", "Our DFT code, HSE06 single point with band energies (72 atoms, 2×2×2 k-mesh, bands at 1 k-point): 2.9 min on 32 vCPUs (AMD EPYC).", "Our DFT code, r²SCAN single point with band energies (72 atoms, 3×3×3 k-mesh, bands at 4 k-points): 15 s on 16 vCPUs (AMD EPYC).", "Our DFT code, r²SCAN DFPT Γ-point phonons, permittivity and Born charges with their ground state (72 atoms, 16 k-points, further k-points of its own for the field's response): 6.1 min on 16 vCPUs (AMD EPYC).", "pydefect, finite-size charge corrections, 18 runs: 2 to 3 s each on 4 vCPUs (AMD EPYC), summing to 43 s.", "Its runs, timed or not, include those on the perfect crystal, and the semilocal search for the defect's structures."]}}